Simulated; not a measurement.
{"material": "amorphous SiO₂/largely crystalline HfO₂ with an oxide layer of 75% Lu and 25% Be", "family": "dipole layers between amorphous silica and largely crystalline hafnia", "design": {"dopant": "Lu", "codopant": "Be", "share": 25}, "added_cations_1e14_per_cm2": {"Be": 1.81, "Lu": 5.44}, "method": "Learned potentials made this structure. NEP89 quenched the two films, and PET-MAD relaxed them, and then, with every mass set to 25 u, melted the middle of the stack at 5000 K, held it at 3200 K for 4.5 ps, cooled it to 1400 K in 9 ps and then to 100 K, and relaxed it. r²SCAN at 500 eV (PAW, Γ point, dipole correction) then relaxed it for up to 12 steps, towards 0.12 eV/Å. Atoms tagged 0 stayed where the potentials put them, and those tagged 2 moved as one body. The undoped stacks' and crystalline oxides' values were calculated beforehand in the DFT code, with the same PAW files. A threshold shift is the vacuum step of a blank, which is the same stack with a layer of HfO₂, less this stack's.", "check_against_measurements": "This method missed its check: for six elements, differences between mean shifts were 0.32 V off, where 0.25 was allowed and predicting no change gives 0.44. That supports a large change's direction, and not its size. The other quantities are unchecked. No measured shift was compared for Be. No measured shift was compared for Lu.", "limits": "There is no silicon channel, gate metal or fixed charge, and the layer was put at the interface by hand. The potentials have no explicit long-range electrostatics. PET-MAD's energies favour large dipoles more than r²SCAN's do, so it probably exaggerates differences between layers. The slab's free faces can set its gap. The melt's height is fixed by an assumed volume for each oxide, which the added thickness mostly repeats.", "note": "This is one small glass. Its step scatters from glass to glass by 0.6 to 1.2 V, depending on the layer, so only the mean of many is a prediction. A state's shares are as the DFT code divides it among the atoms, and another division would give other shares.", "zero_of_the_shifts": "The blank only adds HfO₂ to HfO₂, which should shift nothing, yet its vacuum step lies 0.26 ± 0.05 V from that of the stack with no layer, for an unknown cause. So the zero of these shifts is unsure by about that much, and those from the blank were mostly more negative than the measured ones. This layer's mean shift is negative from the blank and positive from the stack with no layer, so the calculation doesn't show which way it moves a threshold.", "threshold_shift_of_all_cells_V": {"mean": -0.246, "standard_error": 0.077, "cells": 128, "mean_from_the_stack_with_no_layer": 0.019}, "r2SCAN": {"vacuum_step_hafnia_less_silica_eV": -0.928, "slab_gap_eV": 4.217, "highest_filled_state_shares": {"O": 0.96, "Si": 0.0, "Hf": 0.04, "Lu": 0.0, "Be": 0.0}, "lowest_empty_state_shares": {"O": 0.5, "Si": 0.01, "Hf": 0.48, "Lu": 0.01, "Be": 0.0}, "threshold_shift_V": -0.896, "largest_force_left_eV_per_angstrom": 0.208, "dopants": {"Be": {"effective_coordination_number": 3.07, "oxygen_bond_angstrom": 1.551, "share_of_its_oxygens_on_Si": 0.0, "share_of_its_oxygens_on_Hf": 1.0}, "Lu": {"effective_coordination_number": 5.58, "oxygen_bond_angstrom": 2.219, "share_of_its_oxygens_on_Si": 0.43, "share_of_its_oxygens_on_Hf": 0.68}}, "Si_O_Si_bridges": 42, "oxygens_on_one_Si": 12, "O_O_bonds": 0}, "structure_from_the_learned_potentials": {"cell_angstrom": [10.5, 10.5, 29.0], "elements": "O Si O O O O O O Si Si O O O Si O O O Si O O Si O O O Si Si O Si Si Si Si O O O O O O Si Si O Si O Si O O O O O Si Si O O O Si O O O Si O O Si O Si O O Si Si O O O O O Hf O O O Hf O O O O O O O O O Hf O Hf O O O O O O O Hf O O O O O Hf O Hf O O O Hf O Hf Hf Hf O O O Hf O Hf Hf O O O Hf Hf O Hf O Hf O O Hf O O O Hf O Hf Hf Hf O Hf O O Lu O Lu O Lu Be O Be O O O Lu O O O Lu Lu O O", "tags": "1100001100011111010100011011000110001000100101011100010010010101011010002121112222112222121221221112211112122222121211112112212221221111121221111111111111111111111", "positions_angstrom": [[8.767, 1.404, 11.977], [0.727, 1.184, 9.524], [7.84, 9.416, 5.93], [8.157, 5.403, 7.72], [1.144, 0.239, 6.177], [3.814, 4.537, 5.918], [3.53, 9.182, 11.671], [6.575, 0.912, 10.056], [5.002, 1.686, 6.452], [2.759, 5.348, 6.88], [5.724, 2.92, 5.707], [4.043, 2.381, 13.613], [4.158, 10.38, 9.414], [3.221, 10.476, 10.683], [9.857, 6.507, 12.086], [5.657, 9.708, 13.219], [7.448, 3.324, 9.228], [8.995, 5.237, 11.642], [1.737, 1.59, 8.299], [0.638, 1.772, 13.12], [8.158, 5.497, 6.092], [0.932, 2.723, 5.979], [3.029, 6.828, 6.299], [9.273, 4.984, 10.073], [9.845, 8.132, 11.961], [9.995, 9.21, 8.983], [9.656, 8.571, 10.408], [10.036, 2.332, 12.009], [6.322, 9.556, 6.496], [4.019, 7.942, 6.914], [8.679, 4.283, 8.77], [5.292, 5.658, 10.28], [0.707, 8.746, 12.492], [1.177, 5.092, 6.779], [6.14, 9.698, 8.114], [0.122, 8.522, 5.934], [2.743, 3.766, 11.934], [4.744, 5.787, 8.776], [5.435, 4.437, 6.161], [9.903, 0.354, 9.032], [5.785, 5.663, 11.85], [5.652, 0.36, 5.836], [0.051, 3.935, 6.557], [7.412, 5.501, 11.882], [9.838, 3.474, 7.952], [5.088, 2.923, 10.59], [8.956, 8.503, 7.97], [1.619, 0.104, 10.45], [6.416, 8.542, 17.006], [6.123, 2.366, 9.436], [4.578, 7.365, 8.351], [5.369, 8.294, 6.082], [9.338, 4.465, 5.603], [5.097, 8.696, 12.094], [8.583, 6.984, 5.692], [2.973, 9.179, 6.824], [0.27, 2.361, 10.533], [1.333, 9.26, 6.781], [5.412, 1.902, 7.998], [5.224, 4.443, 12.793], [9.041, 8.372, 6.348], [5.982, 8.98, 10.733], [1.845, 1.586, 6.679], [8.636, 8.653, 12.93], [5.596, 4.886, 7.723], [4.034, 2.832, 11.919], [5.765, 10.09, 9.582], [3.397, 1.702, 6.27], [8.671, 10.472, 14.95], [3.217, 5.222, 8.463], [0.969, 8.95, 8.337], [6.674, 5.241, 5.462], [6.609, 7.91, 23.111], [4.098, 9.597, 19.831], [0.065, 6.172, 23.485], [7.015, 8.559, 18.547], [7.465, 5.534, 16.493], [2.873, 9.913, 17.113], [2.507, 9.668, 23.532], [5.312, 9.659, 23.481], [2.826, 4.412, 21.708], [0.106, 4.423, 21.521], [3.289, 4.207, 15.577], [4.073, 3.756, 18.37], [2.508, 6.162, 23.526], [8.082, 0.913, 21.72], [6.608, 0.911, 23.108], [7.754, 9.664, 23.538], [2.618, 2.882, 17.206], [0.112, 0.915, 21.524], [0.552, 4.529, 14.913], [0.058, 2.675, 23.475], [2.831, 0.913, 21.716], [4.177, 6.43, 19.642], [5.362, 7.905, 21.523], [8.084, 7.918, 21.727], [5.146, 3.691, 14.831], [2.091, 1.715, 18.713], [9.101, 2.729, 14.903], [5.355, 4.409, 21.515], [2.502, 2.667, 23.527], [9.934, 7.596, 17.271], [8.594, 1.01, 19.154], [0.663, 9.91, 15.122], [2.088, 8.584, 15.827], [0.114, 7.929, 21.532], [6.789, 1.583, 18.79], [8.078, 4.419, 21.715], [3.946, 6.162, 21.998], [7.749, 2.664, 23.526], [9.196, 6.168, 22.011], [1.358, 4.416, 23.104], [5.882, 3.072, 17.905], [5.361, 0.906, 21.52], [5.002, 7.761, 17.393], [5.311, 6.155, 23.477], [5.256, 8.026, 19.482], [1.142, 8.934, 19.152], [9.934, 8.065, 19.195], [0.45, 5.873, 16.37], [5.307, 2.663, 23.474], [6.509, 1.779, 14.272], [4.621, 2.161, 16.407], [1.364, 7.918, 23.114], [1.358, 0.916, 23.109], [6.928, 3.423, 16.109], [3.947, 9.663, 22.003], [7.754, 6.16, 23.536], [9.191, 2.668, 22.001], [9.617, 3.917, 12.456], [0.064, 9.676, 23.495], [3.942, 2.663, 21.997], [9.314, 2.746, 19.818], [0.634, 7.341, 14.99], [9.024, 9.697, 19.885], [10.189, 1.159, 15.631], [9.587, 6.18, 19.866], [6.604, 4.412, 23.103], [2.455, 10.316, 18.93], [9.2, 9.668, 22.015], [2.832, 7.915, 21.72], [10.237, 4.409, 19.196], [9.607, 0.989, 17.499], [6.507, 4.931, 18.202], [9.264, 8.37, 15.053], [9.304, 4.907, 17.52], [7.632, 0.147, 13.132], [2.286, 6.778, 16.829], [1.999, 3.416, 13.916], [9.562, 4.232, 14.568], [5.271, 7.118, 12.423], [7.605, 2.448, 15.096], [6.096, 9.927, 16.319], [5.555, 5.482, 15.714], [1.576, 1.999, 15.698], [4.845, 0.386, 15.009], [7.411, 7.604, 16.119], [8.777, 5.517, 14.985], [3.506, 1.224, 11.643], [4.083, 5.794, 17.481], [1.748, 10.303, 13.155], [1.323, 4.418, 17.926], [3.224, 9.441, 14.454]]}, "structure_after_r2SCAN": {"cell_angstrom": [10.5, 10.5, 29.0], "elements": "O Si O O O O O O Si Si O O O Si O O O Si O O Si O O O Si Si O Si Si Si Si O O O O O O Si Si O Si O Si O O O O O Si Si O O O Si O O O Si O O Si O Si O O Si Si O O O O O Hf O O O Hf O O O O O O O O O Hf O Hf O O O O O O O Hf O O O O O Hf O Hf O O O Hf O Hf Hf Hf O O O Hf O Hf Hf O O O Hf Hf O Hf O Hf O O Hf O O O Hf O Hf Hf Hf O Hf O O Lu O Lu O Lu Be O Be O O O Lu O O O Lu Lu O O", "tags": "1100001100011111010100011011000110001000100101011100010010010101011010002121112222112222121221221112211112122222121211112112212221221111121221111111111111111111111", "positions_angstrom": [[8.837, 1.524, 11.975], [0.73, 1.177, 9.521], [7.84, 9.416, 5.93], [8.157, 5.403, 7.72], [1.144, 0.239, 6.177], [3.814, 4.537, 5.918], [3.524, 9.167, 11.654], [6.631, 0.905, 10.022], [5.002, 1.686, 6.452], [2.759, 5.348, 6.88], [5.724, 2.92, 5.707], [4.226, 2.491, 13.495], [4.169, 10.43, 9.414], [3.19, 10.432, 10.65], [9.97, 6.636, 12.019], [5.652, 9.955, 13.096], [7.448, 3.324, 9.228], [9.099, 5.363, 11.576], [1.737, 1.59, 8.299], [0.761, 1.904, 13.117], [8.158, 5.497, 6.092], [0.932, 2.723, 5.979], [3.029, 6.828, 6.299], [9.343, 5.011, 10.022], [9.73, 8.248, 11.958], [9.995, 9.21, 8.983], [9.654, 8.617, 10.403], [10.128, 2.42, 12.004], [6.322, 9.556, 6.496], [4.019, 7.942, 6.914], [8.679, 4.283, 8.77], [5.32, 5.718, 10.272], [0.446, 9.0, 12.695], [1.177, 5.092, 6.779], [6.14, 9.698, 8.114], [0.122, 8.522, 5.934], [2.862, 3.796, 11.787], [4.744, 5.787, 8.776], [5.435, 4.437, 6.161], [9.903, 0.354, 9.032], [5.909, 5.854, 11.804], [5.652, 0.36, 5.836], [0.051, 3.935, 6.557], [7.53, 5.714, 11.727], [9.838, 3.474, 7.952], [5.128, 2.87, 10.591], [8.956, 8.503, 7.97], [1.596, 0.046, 10.412], [6.982, 8.959, 16.697], [6.152, 2.348, 9.419], [4.578, 7.365, 8.351], [5.369, 8.294, 6.082], [9.338, 4.465, 5.603], [5.139, 8.819, 12.086], [8.583, 6.984, 5.692], [2.973, 9.179, 6.824], [0.35, 2.379, 10.523], [1.333, 9.26, 6.781], [5.412, 1.902, 7.998], [5.45, 4.693, 12.807], [9.041, 8.372, 6.348], [5.977, 8.983, 10.684], [1.845, 1.586, 6.679], [8.48, 8.718, 12.864], [5.596, 4.886, 7.723], [4.028, 2.726, 11.82], [5.774, 10.111, 9.571], [3.397, 1.702, 6.27], [9.066, 10.705, 14.763], [3.217, 5.222, 8.463], [0.969, 8.95, 8.337], [6.674, 5.241, 5.462], [7.328, 8.532, 22.868], [4.782, 10.145, 19.582], [0.784, 6.793, 23.241], [7.685, 9.151, 18.201], [7.803, 5.852, 16.196], [3.674, 10.441, 16.864], [3.226, 10.29, 23.288], [6.031, 10.281, 23.237], [3.545, 5.034, 21.464], [0.825, 5.045, 21.278], [3.49, 4.494, 15.326], [4.433, 4.207, 18.22], [3.227, 6.784, 23.282], [8.8, 1.535, 21.477], [7.326, 1.533, 22.864], [8.472, 10.286, 23.294], [3.0, 3.267, 17.018], [0.831, 1.536, 21.281], [0.73, 4.843, 14.693], [0.776, 3.297, 23.232], [3.55, 1.534, 21.473], [4.846, 7.022, 19.512], [6.081, 8.526, 21.279], [8.803, 8.539, 21.483], [5.389, 3.961, 14.669], [2.537, 2.059, 18.521], [9.312, 2.991, 14.736], [6.074, 5.031, 21.271], [3.22, 3.289, 23.283], [10.441, 8.028, 16.95], [8.997, 1.564, 19.026], [0.966, 10.199, 15.219], [2.361, 8.951, 16.039], [0.833, 8.55, 21.288], [7.164, 2.039, 18.666], [8.797, 5.04, 21.471], [4.665, 6.784, 21.754], [8.468, 3.286, 23.283], [9.915, 6.789, 21.767], [2.077, 5.038, 22.861], [6.245, 3.488, 17.742], [6.08, 1.528, 21.276], [5.614, 8.191, 17.232], [6.03, 6.777, 23.233], [5.967, 8.591, 19.256], [1.735, 9.374, 18.339], [10.451, 8.634, 18.81], [0.97, 6.171, 16.146], [6.026, 3.284, 23.23], [6.69, 2.058, 14.192], [4.89, 2.522, 16.32], [2.083, 8.539, 22.871], [2.077, 1.538, 22.866], [7.216, 3.732, 15.948], [4.666, 10.285, 21.76], [8.472, 6.782, 23.292], [9.91, 3.29, 21.758], [9.755, 4.046, 12.381], [0.782, 10.297, 23.252], [4.661, 3.285, 21.753], [9.818, 3.294, 19.591], [1.231, 7.627, 14.843], [9.73, 10.291, 19.641], [10.453, 1.499, 15.455], [10.182, 6.82, 19.599], [7.323, 5.034, 22.859], [3.104, 10.749, 18.658], [9.919, 10.29, 21.772], [3.551, 8.537, 21.476], [10.635, 4.97, 18.947], [9.876, 1.499, 17.32], [6.939, 5.315, 18.019], [9.774, 8.682, 14.799], [9.721, 5.441, 17.245], [7.685, 0.311, 13.197], [2.742, 7.103, 16.832], [2.183, 3.633, 13.802], [9.754, 4.461, 14.29], [5.356, 7.261, 12.438], [7.824, 2.743, 14.937], [6.594, 10.246, 15.871], [5.804, 5.744, 15.627], [1.86, 2.31, 15.602], [4.918, 0.637, 15.013], [7.904, 7.91, 15.877], [8.824, 5.65, 14.56], [3.416, 1.179, 11.646], [4.606, 6.247, 17.455], [1.88, 10.37, 13.18], [1.689, 4.779, 17.732], [3.38, 9.626, 14.463]]}, "run_times": ["melt and quench of 2 cells with the learned potential PET-MAD, 64 runs (163 atoms): 2,660 to 5,688 s each on 4 vCPUs (AMD EPYC, Intel Xeon).", "r²SCAN relaxation, 128 runs (163 atoms): 134 to 571 s each on 16 vCPUs (AMD EPYC, Intel Xeon).", "HSE06 single point, 4 runs (163 atoms): 427 to 854 s each on 16 vCPUs (AMD EPYC, Intel Xeon)."]}